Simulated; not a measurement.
{"material": "amorphous Zr₀.₇Ti₀.₃O₂ on Ge", "family": "amorphous insulators on silicon, germanium and other cubic channels", "design": {"channel": "Ge", "host": "Zr", "guest": "Ti", "share": 0.3, "nitrogen": 0}, "what": "one periodic stack of amorphous Zr₀.₇Ti₀.₃O₂ and Ge(001), with two interfaces", "formula": "Ti12Zr28Ge88O96", "method": "A stack is periodic, with two abrupt interfaces on Ge(001), and has no native oxide, interlayer, hydrogen or fixed charge. The insulator has just enough extra anions to take the electrons of the faces' cut bonds. The insulator was melted and quenched between the faces by the learned potential PET-MAD, with every mass set to 25 u, under restraints that keep the channel whole, its back bonds free of anions, the anions apart and the film unpolarised. Then r²SCAN relaxed it for up to about eight steps at one k-point, with the channel's inner planes held, and lined up the two sides by the potentials at their atoms. The insulator's edges are medians over 6 cells of the glass alone, which PET-MAD quenched and r²SCAN relaxed. They are from PBE0 with 1/ε∞ of exact exchange, in one snapshot of PET-MAD's zero-point and 300 K vibrations. The channel's edges are HSE06's at r²SCAN's lattice, with the valence edge raised as spin–orbit coupling raises r²SCAN's. The code is our DFT code, but for the channel's lattice and spin–orbit shift and the glass's ε∞, which are VASP's.", "check_against_measurements": {"summary": "This method failed its check, against internal photoemission from one group on 12 channels and photoemission from seven groups on silicon. Between channels, a change in the insulator's conduction edge over the channel's valence edge was 0.68 eV off (root mean square), where 0.5 was allowed and predicting no change gives 0.70. A change of insulator was 0.69 eV off for electrons, against 0.64, and 0.87 for holes, against 0.92. Without silica, both were about twice as far off as predicting no change. Against internal photoemission, the conduction edges of insulators other than silica lay 0.5 eV too low on silicon, on average, and 0.5 eV too high on germanium. Barriers for holes were 0.7 eV too high on average, and Al₂O₃'s and HfO₂'s on silicon 0.9 to 2.3 eV too high. Nine of the alloy channels weren't compared, SiGe among them. The channel's gap, which the barrier for electrons subtracts, is unchecked, as are the density, the permittivity and the bonds.", "properties": {}}, "caveats": ["The potential feels no long-range field, and it sets where the ions near the interface end up, and so the interface's dipole. Melting eight pairs again in r²SCAN moved their mean barriers by up to 0.7 eV, and the standard errors leave that out.", "A stack has a gap if r²SCAN gives it over 0.3 eV at its one k-point. The others are averaged in, and the mean is unsound if they are the majority.", "By our own rule, a cell is partly crystallised if its cations' strongest Bragg peak is over half a perfect crystal's. Glassy ones have 0.15 to 0.4 of it, and some lie between.", "The hybrid's gaps of these glasses can miss those of real films by about 2 eV either way. Silica's is 9.9 eV against a measured 8.9 (Afanas'ev and Stesmans, 2000)."], "this_stack": {"electron_barrier_ev": 1.601, "hole_barrier_ev": 2.758, "r2scan_gap_at_one_k_point_ev": 0.839}, "mean_of_all_stacks": {"electron_barrier_ev": 1.775, "hole_barrier_ev": 2.583, "percent_with_a_gap": 100.0}, "partly_crystallised": false, "strongest_bragg_peak_of_the_cations": 0.334, "mean_atom_of_the_channel_faces": {"bonds_to_insulator_anions": 2.188, "bonds_to_insulator_cations": 0.062, "bonds_along_the_face": 0.0, "share_with_under_four_bonds": 0.0}, "largest_force_left_ev_angstrom": 0.102, "quench_ps": 13.8, "structure_from_learned_potential": {"lattice_angstrom": [[11.361, 0.0, 0.0], [0.0, 11.361, 0.0], [0.0, 0.0, 30.425]], "sites_fractional": [["Ge", 0.0372, 0.0223, 0.4649], ["Ge", 0.2349, 0.2377, 0.4658], ["Ge", 0.9691, 0.4997, 0.4669], ["Ge", 0.2685, 0.791, 0.475], ["Ge", 0.5086, 0.0025, 0.4766], ["Ge", 0.7354, 0.2448, 0.4707], ["Ge", 0.5391, 0.5244, 0.4714], ["Ge", 0.7453, 0.7391, 0.4615], ["Ge", 0.1149, 0.3759, 0.4234], ["Ge", 0.3849, 0.1268, 0.4239], ["Ge", 0.1383, 0.8812, 0.418], ["Ge", 0.3731, 0.6285, 0.4308], ["Ge", 0.6293, 0.3811, 0.4202], ["Ge", 0.8799, 0.1302, 0.4248], ["Ge", 0.6267, 0.8858, 0.4232], ["Ge", 0.875, 0.6277, 0.4132], ["Ge", 0.9986, 0.2515, 0.3745], ["Ge", 0.261, 0.0072, 0.3733], ["Ge", 0.0072, 0.756, 0.373], ["Ge", 0.2489, 0.5044, 0.379], ["Ge", 0.5023, 0.2528, 0.3752], ["Ge", 0.7536, 0.0058, 0.3761], ["Ge", 0.4985, 0.7506, 0.3781], ["Ge", 0.7506, 0.4997, 0.371], ["Ge", 0.125, 0.125, 0.3267], ["Ge", 0.375, 0.375, 0.3267], ["Ge", 0.125, 0.625, 0.3267], ["Ge", 0.375, 0.875, 0.3267], ["Ge", 0.625, 0.125, 0.3267], ["Ge", 0.875, 0.375, 0.3267], ["Ge", 0.625, 0.625, 0.3267], ["Ge", 0.875, 0.875, 0.3267], ["Ge", 0.0, 0.0, 0.2801], ["Ge", 0.25, 0.25, 0.2801], ["Ge", 0.0, 0.5, 0.2801], ["Ge", 0.25, 0.75, 0.2801], ["Ge", 0.5, 0.0, 0.2801], ["Ge", 0.75, 0.25, 0.2801], ["Ge", 0.5, 0.5, 0.2801], ["Ge", 0.75, 0.75, 0.2801], ["Ge", 0.125, 0.375, 0.2334], ["Ge", 0.375, 0.125, 0.2334], ["Ge", 0.125, 0.875, 0.2334], ["Ge", 0.375, 0.625, 0.2334], ["Ge", 0.625, 0.375, 0.2334], ["Ge", 0.875, 0.125, 0.2334], ["Ge", 0.625, 0.875, 0.2334], ["Ge", 0.875, 0.625, 0.2334], ["Ge", 0.0, 0.25, 0.1867], ["Ge", 0.25, 0.0, 0.1867], ["Ge", 0.0, 0.75, 0.1867], ["Ge", 0.25, 0.5, 0.1867], ["Ge", 0.5, 0.25, 0.1867], ["Ge", 0.75, 0.0, 0.1867], ["Ge", 0.5, 0.75, 0.1867], ["Ge", 0.75, 0.5, 0.1867], ["Ge", 0.125, 0.125, 0.14], ["Ge", 0.375, 0.375, 0.14], ["Ge", 0.125, 0.625, 0.14], ["Ge", 0.375, 0.875, 0.14], ["Ge", 0.625, 0.125, 0.14], ["Ge", 0.875, 0.375, 0.14], ["Ge", 0.625, 0.625, 0.14], ["Ge", 0.875, 0.875, 0.14], ["Ge", 0.0126, 0.9892, 0.0934], ["Ge", 0.2532, 0.2467, 0.0926], ["Ge", 0.001, 0.4963, 0.0891], ["Ge", 0.2517, 0.7476, 0.094], ["Ge", 0.5096, 0.9956, 0.0917], ["Ge", 0.7524, 0.25, 0.0916], ["Ge", 0.5058, 0.4962, 0.0931], ["Ge", 0.7578, 0.7437, 0.0923], ["Ge", 0.1245, 0.3614, 0.0438], ["Ge", 0.3929, 0.1328, 0.0467], ["Ge", 0.1477, 0.8722, 0.0426], ["Ge", 0.3696, 0.6161, 0.0506], ["Ge", 0.6329, 0.3813, 0.0427], ["Ge", 0.8772, 0.1093, 0.0518], ["Ge", 0.6234, 0.8541, 0.0456], ["Ge", 0.8853, 0.6294, 0.0395], ["Ge", 0.0236, 0.198, 0.0039], ["Ge", 0.2887, 0.0004, 0.9986], ["Ge", 0.0108, 0.7658, 0.9921], ["Ge", 0.2693, 0.4755, 0.0027], ["Ge", 0.4876, 0.2792, 0.996], ["Ge", 0.779, 0.9617, 0.0062], ["Ge", 0.4773, 0.7379, 0.9986], ["Ge", 0.7182, 0.5427, 0.9951], ["O", 0.5191, 0.4553, 0.7889], ["Ti", 0.2954, 0.7469, 0.6592], ["O", 0.0116, 0.2843, 0.736], ["Zr", 0.233, 0.8842, 0.834], ["O", 0.2705, 0.8271, 0.8981], ["O", 0.2947, 0.3074, 0.5116], ["O", 0.3169, 0.0962, 0.5761], ["Ti", 0.5051, 0.4811, 0.6389], ["Zr", 0.1665, 0.6205, 0.7971], ["Zr", 0.3965, 0.4192, 0.8343], ["O", 0.0357, 0.4873, 0.6708], ["O", 0.5952, 0.6342, 0.976], ["O", 0.3454, 0.6673, 0.7087], ["Zr", 0.1831, 0.3322, 0.7558], ["O", 0.5123, 0.8902, 0.7264], ["Zr", 0.6866, 0.4412, 0.8158], ["Zr", 0.7171, 0.4501, 0.5613], ["Zr", 0.5532, 0.5978, 0.9047], ["O", 0.1478, 0.1041, 0.99], ["O", 0.5476, 0.6781, 0.7624], ["O", 0.858, 0.5625, 0.5891], ["Zr", 0.7259, 0.7839, 0.853], ["O", 0.61, 0.0902, 0.8753], ["O", 0.6771, 0.2607, 0.8219], ["Ti", 0.0513, 0.1038, 0.8168], ["Zr", 0.1041, 0.3678, 0.8775], ["O", 0.976, 0.1895, 0.9487], ["O", 0.381, 0.8989, 0.4916], ["O", 0.3182, 0.7515, 0.8028], ["O", 0.7302, 0.5065, 0.9377], ["Zr", 0.3989, 0.2507, 0.6961], ["O", 0.0134, 0.931, 0.5095], ["O", 0.2023, 0.2832, 0.9175], ["O", 0.8961, 0.8017, 0.6567], ["Zr", 0.4285, 0.8859, 0.9134], ["O", 0.2062, 0.5472, 0.9576], ["O", 0.3898, 0.5634, 0.8774], ["O", 0.9389, 0.9681, 0.5907], ["O", 0.0107, 0.9931, 0.9073], ["O", 0.0718, 0.4842, 0.7671], ["O", 0.8432, 0.1013, 0.6637], ["O", 0.8043, 0.7904, 0.7416], ["Zr", 0.2129, 0.4804, 0.649], ["Ti", 0.576, 0.0326, 0.711], ["O", 0.4081, 0.9476, 0.8493], ["O", 0.2202, 0.8017, 0.53], ["Zr", 0.9592, 0.6472, 0.6402], ["Ti", 0.9204, 0.6411, 0.5383], ["O", 0.0451, 0.601, 0.5015], ["Zr", 0.9777, 0.8315, 0.8813], ["O", 0.8356, 0.5784, 0.6845], ["O", 0.5264, 0.4926, 0.6987], ["O", 0.9029, 0.879, 0.9875], ["O", 0.0557, 0.9373, 0.818], ["O", 0.7424, 0.0337, 0.9571], ["Ti", 0.6182, 0.1493, 0.55], ["O", 0.5155, 0.0686, 0.7857], ["O", 0.8145, 0.3044, 0.6978], ["O", 0.1212, 0.7386, 0.8512], ["O", 0.5199, 0.0106, 0.5364], ["O", 0.5846, 0.2064, 0.6852], ["Zr", 0.6947, 0.0777, 0.8119], ["Zr", 0.3332, 0.2651, 0.5736], ["Ti", 0.5876, 0.2403, 0.8868], ["O", 0.4347, 0.2463, 0.855], ["O", 0.1596, 0.6629, 0.6439], ["O", 0.6895, 0.8293, 0.5944], ["O", 0.6147, 0.7166, 0.6709], ["O", 0.57, 0.7845, 0.8942], ["O", 0.5695, 0.4229, 0.8751], ["O", 0.0647, 0.7425, 0.9372], ["O", 0.5091, 0.2514, 0.5601], ["O", 0.7647, 0.2585, 0.9064], ["O", 0.2209, 0.1959, 0.6961], ["O", 0.6643, 0.6152, 0.8498], ["Zr", 0.3587, 0.1329, 0.8111], ["O", 0.8236, 0.7451, 0.5119], ["O", 0.2266, 0.3316, 0.8243], ["Zr", 0.7093, 0.6603, 0.7225], ["O", 0.725, 0.076, 0.7439], ["O", 0.8287, 0.7783, 0.9057], ["O", 0.7739, 0.5081, 0.7613], ["O", 0.811, 0.9909, 0.8588], ["O", 0.6996, 0.1213, 0.6004], ["Ti", 0.0547, 0.8863, 0.5656], ["O", 0.6865, 0.3611, 0.6185], ["Zr", 0.4737, 0.8637, 0.7859], ["O", 0.5381, 0.2351, 0.9445], ["Zr", 0.9588, 0.8502, 0.7639], ["O", 0.2444, 0.8787, 0.6835], ["O", 0.024, 0.0006, 0.7271], ["O", 0.2053, 0.3706, 0.6011], ["Zr", 0.2319, 0.6502, 0.9069], ["O", 0.278, 0.4095, 0.7046], ["O", 0.8895, 0.7818, 0.8227], ["Ti", 0.5779, 0.7396, 0.6156], ["O", 0.576, 0.4653, 0.5228], ["O", 0.3908, 0.3963, 0.98], ["O", 0.3019, 0.9709, 0.7751], ["O", 0.4223, 0.3382, 0.6347], ["O", 0.1658, 0.5318, 0.8606], ["O", 0.404, 0.0755, 0.6994], ["Zr", 0.3385, 0.9233, 0.564], ["O", 0.1673, 0.1492, 0.7777], ["Zr", 0.9184, 0.4418, 0.7207], ["Zr", 0.8443, 0.0948, 0.9108], ["O", 0.4165, 0.8084, 0.6111], ["O", 0.9817, 0.4252, 0.9223], ["O", 0.9019, 0.1155, 0.7936], ["O", 0.6394, 0.1237, 0.4843], ["O", 0.2129, 0.0685, 0.8553], ["O", 0.3702, 0.2644, 0.7633], ["O", 0.3042, 0.0281, 0.94], ["O", 0.0046, 0.73, 0.5784], ["O", 0.7401, 0.2791, 0.5291], ["O", 0.649, 0.9731, 0.6664], ["Zr", 0.8955, 0.1432, 0.7247], ["O", 0.428, 0.8914, 0.9838], ["O", 0.0787, 0.7332, 0.7569], ["O", 0.8495, 0.4897, 0.5087], ["O", 0.5991, 0.5757, 0.5994], ["O", 0.1859, 0.918, 0.5967], ["O", 0.8446, 0.4405, 0.85], ["Zr", 0.2214, 0.0291, 0.7177], ["O", 0.6193, 0.6575, 0.477], ["O", 0.0237, 0.2054, 0.8636], ["O", 0.3104, 0.5186, 0.7824], ["O", 0.375, 0.5689, 0.6324], ["O", 0.1355, 0.1296, 0.4874], ["Ti", 0.7164, 0.2258, 0.6517], ["Zr", 0.803, 0.9389, 0.6305], ["Ti", 0.8341, 0.4081, 0.9062], ["O", 0.639, 0.8907, 0.8109], ["Zr", 0.1475, 0.1152, 0.9183], ["Ti", 0.4398, 0.5711, 0.7436], ["O", 0.4093, 0.7, 0.9427]]}, "structure_after_r2scan": {"lattice_angstrom": [[11.361, 0.0, 0.0], [0.0, 11.361, 0.0], [0.0, 0.0, 30.425]], "sites_fractional": [["Ge", 0.0322, 0.0199, 0.4622], ["Ge", 0.2272, 0.2345, 0.4635], ["Ge", 0.9629, 0.4975, 0.4659], ["Ge", 0.2637, 0.7852, 0.4724], ["Ge", 0.4966, 0.0006, 0.4737], ["Ge", 0.7273, 0.2394, 0.4686], ["Ge", 0.5329, 0.5217, 0.4683], ["Ge", 0.7369, 0.7362, 0.4585], ["Ge", 0.11, 0.3744, 0.4226], ["Ge", 0.3783, 0.1265, 0.4227], ["Ge", 0.1333, 0.8777, 0.4171], ["Ge", 0.3683, 0.6256, 0.4296], ["Ge", 0.6254, 0.3784, 0.4195], ["Ge", 0.8756, 0.1288, 0.4244], ["Ge", 0.6214, 0.8861, 0.4226], ["Ge", 0.8701, 0.625, 0.4127], ["Ge", 0.995, 0.2492, 0.3737], ["Ge", 0.2574, 0.004, 0.3724], ["Ge", 0.0037, 0.7528, 0.3722], ["Ge", 0.2461, 0.5024, 0.3776], ["Ge", 0.4992, 0.2504, 0.374], ["Ge", 0.7505, 0.004, 0.3752], ["Ge", 0.4967, 0.749, 0.3772], ["Ge", 0.7477, 0.4962, 0.3702], ["Ge", 0.125, 0.125, 0.3267], ["Ge", 0.375, 0.375, 0.3267], ["Ge", 0.125, 0.625, 0.3267], ["Ge", 0.375, 0.875, 0.3267], ["Ge", 0.625, 0.125, 0.3267], ["Ge", 0.875, 0.375, 0.3267], ["Ge", 0.625, 0.625, 0.3267], ["Ge", 0.875, 0.875, 0.3267], ["Ge", 0.0, 0.0, 0.2801], ["Ge", 0.25, 0.25, 0.2801], ["Ge", 0.0, 0.5, 0.2801], ["Ge", 0.25, 0.75, 0.2801], ["Ge", 0.5, 0.0, 0.2801], ["Ge", 0.75, 0.25, 0.2801], ["Ge", 0.5, 0.5, 0.2801], ["Ge", 0.75, 0.75, 0.2801], ["Ge", 0.125, 0.375, 0.2334], ["Ge", 0.375, 0.125, 0.2334], ["Ge", 0.125, 0.875, 0.2334], ["Ge", 0.375, 0.625, 0.2334], ["Ge", 0.625, 0.375, 0.2334], ["Ge", 0.875, 0.125, 0.2334], ["Ge", 0.625, 0.875, 0.2334], ["Ge", 0.875, 0.625, 0.2334], ["Ge", 0.0, 0.25, 0.1867], ["Ge", 0.25, 0.0, 0.1867], ["Ge", 0.0, 0.75, 0.1867], ["Ge", 0.25, 0.5, 0.1867], ["Ge", 0.5, 0.25, 0.1867], ["Ge", 0.75, 0.0, 0.1867], ["Ge", 0.5, 0.75, 0.1867], ["Ge", 0.75, 0.5, 0.1867], ["Ge", 0.125, 0.125, 0.14], ["Ge", 0.375, 0.375, 0.14], ["Ge", 0.125, 0.625, 0.14], ["Ge", 0.375, 0.875, 0.14], ["Ge", 0.625, 0.125, 0.14], ["Ge", 0.875, 0.375, 0.14], ["Ge", 0.625, 0.625, 0.14], ["Ge", 0.875, 0.875, 0.14], ["Ge", 0.0092, 0.9918, 0.0935], ["Ge", 0.2501, 0.2483, 0.0929], ["Ge", 0.9969, 0.4976, 0.0895], ["Ge", 0.2477, 0.7503, 0.0946], ["Ge", 0.5064, 0.9985, 0.0916], ["Ge", 0.7488, 0.2532, 0.0924], ["Ge", 0.5021, 0.4987, 0.0934], ["Ge", 0.753, 0.7468, 0.0922], ["Ge", 0.1178, 0.3618, 0.044], ["Ge", 0.3857, 0.1331, 0.0462], ["Ge", 0.1401, 0.8724, 0.0425], ["Ge", 0.3642, 0.6185, 0.051], ["Ge", 0.6254, 0.3807, 0.0426], ["Ge", 0.8702, 0.1116, 0.0524], ["Ge", 0.6172, 0.8571, 0.0449], ["Ge", 0.876, 0.6284, 0.0393], ["Ge", 0.015, 0.1989, 0.0048], ["Ge", 0.2782, 0.0013, 0.9993], ["Ge", 0.9981, 0.7675, 0.9942], ["Ge", 0.2611, 0.4777, 0.004], ["Ge", 0.4778, 0.2816, 0.9963], ["Ge", 0.7726, 0.9655, 0.0068], ["Ge", 0.4685, 0.7414, 0.9994], ["Ge", 0.7069, 0.5423, 0.9958], ["O", 0.4889, 0.4656, 0.7913], ["Ti", 0.2666, 0.7439, 0.6584], ["O", 0.9834, 0.2837, 0.737], ["Zr", 0.215, 0.8794, 0.8338], ["O", 0.251, 0.824, 0.8984], ["O", 0.2854, 0.3065, 0.5093], ["O", 0.303, 0.0944, 0.5732], ["Ti", 0.4686, 0.4864, 0.6388], ["Zr", 0.1408, 0.6199, 0.7952], ["Zr", 0.3623, 0.4297, 0.8353], ["O", 0.0023, 0.481, 0.6675], ["O", 0.585, 0.6349, 0.9771], ["O", 0.3189, 0.6713, 0.7086], ["Zr", 0.1556, 0.3299, 0.7537], ["O", 0.4882, 0.8948, 0.7253], ["Zr", 0.6589, 0.447, 0.8161], ["Zr", 0.708, 0.4414, 0.5588], ["Zr", 0.5416, 0.602, 0.9058], ["O", 0.1366, 0.1038, 0.99], ["O", 0.5233, 0.6829, 0.7618], ["O", 0.8367, 0.5625, 0.5871], ["Zr", 0.7062, 0.7958, 0.8546], ["O", 0.5685, 0.0946, 0.8727], ["O", 0.6505, 0.2651, 0.822], ["Ti", 0.0323, 0.0997, 0.8172], ["Zr", 0.0872, 0.3633, 0.8771], ["O", 0.965, 0.1882, 0.9494], ["O", 0.368, 0.901, 0.4886], ["O", 0.2943, 0.7469, 0.8006], ["O", 0.7166, 0.5049, 0.9383], ["Zr", 0.3701, 0.2513, 0.6938], ["O", 0.0003, 0.9299, 0.5071], ["O", 0.1868, 0.2792, 0.9164], ["O", 0.864, 0.804, 0.6539], ["Zr", 0.4099, 0.8856, 0.9139], ["O", 0.1964, 0.5445, 0.9579], ["O", 0.3782, 0.5753, 0.8775], ["O", 0.9077, 0.9742, 0.588], ["O", 0.9941, 0.9907, 0.9056], ["O", 0.0442, 0.4852, 0.7658], ["O", 0.8215, 0.0997, 0.6637], ["O", 0.7817, 0.7935, 0.7428], ["Zr", 0.1765, 0.4753, 0.6458], ["Ti", 0.5493, 0.0386, 0.7108], ["O", 0.3879, 0.9367, 0.8483], ["O", 0.219, 0.7869, 0.5275], ["Zr", 0.9308, 0.6502, 0.6391], ["Ti", 0.9068, 0.6383, 0.5365], ["O", 0.0351, 0.5991, 0.5016], ["Zr", 0.9635, 0.8236, 0.8839], ["O", 0.8118, 0.5832, 0.6852], ["O", 0.4897, 0.4925, 0.6992], ["O", 0.8972, 0.8855, 0.9874], ["O", 0.0402, 0.9336, 0.8189], ["O", 0.733, 0.0374, 0.9578], ["Ti", 0.6034, 0.1467, 0.5477], ["O", 0.4891, 0.0722, 0.7847], ["O", 0.7884, 0.3014, 0.698], ["O", 0.1024, 0.7272, 0.8518], ["O", 0.5071, 0.0103, 0.5335], ["O", 0.558, 0.2093, 0.6828], ["Zr", 0.6641, 0.08, 0.8122], ["Zr", 0.3174, 0.2626, 0.5711], ["Ti", 0.5604, 0.2452, 0.8851], ["O", 0.4081, 0.2583, 0.8528], ["O", 0.1266, 0.6628, 0.6449], ["O", 0.6581, 0.8286, 0.5937], ["O", 0.5881, 0.7171, 0.6714], ["O", 0.5576, 0.7915, 0.8971], ["O", 0.5507, 0.4281, 0.8763], ["O", 0.049, 0.7386, 0.9392], ["O", 0.4959, 0.2506, 0.5584], ["O", 0.7471, 0.2554, 0.9045], ["O", 0.1924, 0.1929, 0.6954], ["O", 0.6462, 0.6238, 0.8504], ["Zr", 0.3328, 0.1382, 0.8095], ["O", 0.8098, 0.7416, 0.5103], ["O", 0.2001, 0.3249, 0.8218], ["Zr", 0.6857, 0.6651, 0.7232], ["O", 0.698, 0.082, 0.7441], ["O", 0.8122, 0.7821, 0.9074], ["O", 0.7437, 0.5087, 0.7602], ["O", 0.775, 0.9974, 0.8606], ["O", 0.6804, 0.1121, 0.5986], ["Ti", 0.0235, 0.8918, 0.5644], ["O", 0.6855, 0.3499, 0.615], ["Zr", 0.4507, 0.8621, 0.7845], ["O", 0.5212, 0.2379, 0.9438], ["Zr", 0.9355, 0.8544, 0.7652], ["O", 0.2168, 0.8797, 0.6802], ["O", 0.0007, 0.9982, 0.7269], ["O", 0.1834, 0.3646, 0.5982], ["Zr", 0.2207, 0.6464, 0.9071], ["O", 0.2436, 0.4057, 0.7005], ["O", 0.8701, 0.7863, 0.8251], ["Ti", 0.5499, 0.7371, 0.6158], ["O", 0.5689, 0.4695, 0.5212], ["O", 0.3808, 0.3982, 0.9807], ["O", 0.2792, 0.9693, 0.7746], ["O", 0.401, 0.3393, 0.6321], ["O", 0.169, 0.5204, 0.8599], ["O", 0.378, 0.077, 0.698], ["Zr", 0.3191, 0.9189, 0.5612], ["O", 0.1437, 0.1457, 0.7767], ["Zr", 0.8897, 0.4409, 0.7197], ["Zr", 0.833, 0.0967, 0.911], ["O", 0.3897, 0.8056, 0.6106], ["O", 0.9633, 0.4234, 0.9193], ["O", 0.8831, 0.1036, 0.7935], ["O", 0.628, 0.1214, 0.4819], ["O", 0.196, 0.0675, 0.8548], ["O", 0.3434, 0.2646, 0.7603], ["O", 0.2879, 0.0255, 0.9401], ["O", 0.9824, 0.7323, 0.5774], ["O", 0.7297, 0.2741, 0.527], ["O", 0.6243, 0.9794, 0.6663], ["Zr", 0.8697, 0.1423, 0.7252], ["O", 0.4161, 0.895, 0.9845], ["O", 0.0547, 0.7363, 0.7571], ["O", 0.8426, 0.4827, 0.5072], ["O", 0.5687, 0.5715, 0.6015], ["O", 0.1616, 0.9222, 0.5904], ["O", 0.8175, 0.443, 0.8488], ["Zr", 0.1959, 0.0262, 0.7168], ["O", 0.6066, 0.6588, 0.4716], ["O", 0.0029, 0.2027, 0.8638], ["O", 0.2805, 0.5143, 0.7791], ["O", 0.337, 0.5705, 0.6318], ["O", 0.1323, 0.1234, 0.4856], ["Ti", 0.6954, 0.2206, 0.6508], ["Zr", 0.7718, 0.9426, 0.6282], ["Ti", 0.8135, 0.4057, 0.9047], ["O", 0.616, 0.8924, 0.8097], ["Zr", 0.1324, 0.1117, 0.9188], ["Ti", 0.4129, 0.5751, 0.744], ["O", 0.398, 0.7033, 0.944]]}, "definitions": "The barrier for holes is the channel's valence edge less the insulator's, and that for electrons is the insulator's conduction edge less the channel's. By our own rule, the glass's valence edge passes over one filled level for every 20 anions, which in oxides usually puts it 0.2 to 0.7 eV under the highest, and with nitrogen can put it further. Its conduction edge passes over up to as many empty levels that are spread over fewer than ten atoms.", "run_times": ["r²SCAN and HSE06 on the channel's crystal in our DFT code (8 atoms): 44 s on 16 vCPUs (Intel Xeon).", "melt, quench and vibrations of the glass with PET-MAD, 6 runs (99 atoms): 1,515 to 1,631 s each on 4 vCPUs (AMD EPYC).", "r²SCAN relaxation of the glass in our DFT code, 6 runs (99 atoms): 95 to 451 s each on 16 vCPUs (AMD EPYC, Intel Xeon).", "levels of the glass in our DFT code, once with HSE06 and twice with dielectric-dependent PBE0, 6 runs (99 atoms): 178 to 382 s each on 16 vCPUs (AMD EPYC, Intel Xeon).", "melt and quench of the insulator on the channel with PET-MAD, 10 runs (224 atoms): 711 to 2,291 s each on 16 vCPUs (AMD EPYC, Intel Xeon).", "r²SCAN relaxation of the stack in our DFT code, 10 runs (224 atoms): 190 to 788 s each on 16 vCPUs (AMD EPYC, Intel Xeon)."]}